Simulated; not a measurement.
{"series": "a molecule that passivates one dangling bond and frees an H atom (at H124, a dangling bond on Si, backed by three Si) in a stack of HfO₂ on Si(001), by the molecule", "what_changes": "the molecule", "about": "These values are gathered from the members' own records, and the series may have further members that aren't given here. A pair of members is compared in the methods that have both. The methods disagree on it if two put it in opposite orders, each by more than any stated margin, and it's otherwise too close to tell if one is within that margin. Signs are counted likewise. A percentage is null where the mean size is within the margin. Agreement between methods doesn't show that they're right.", "quantities": [{"quantity": "the barrier from the start, in eV", "methods_and_checks": ["Plane-wave PAW DFT, with waves that fade out about a cutoff of 510 eV and end at 561, the one k-point (¼, ¼, ¼) and 0.01 eV of Gaussian smearing. A learned potential proposed each route, and r²SCAN and HSE06 each relaxed its ends and its elastic band, unless a member's note says otherwise. The other hybrids are single points on HSE06's path, and the other functionals on r²SCAN's. Each member has its own lowest route, so the partner atoms can differ, as well as what the series changes. A route has a start and an end. Each is this route's own local minimum, with the reactants or the products side by side, and their lowest form can lie well under it. A site alone was relaxed once from the clean stack's structure, with no search for lower forms. Against 10 measured activation energies of H₂'s reaction with dangling bonds and of the H's loss, with zero-point terms, HSE06 was 0.35 eV off on average (16% of their size). That missed our marks, but beat predicting no change between like cases. The others' mean misses were: HISS 0.36 eV (17%), r²SCAN 0.39 eV (18%). At the Si and Ge of a channel, its barriers counted from H₂ in the gas were on average 0.33 eV too low (21%), and its energies to free an H atom 0.48 eV too high (18%). Some of the measured barriers count from H₂ dissolved in the oxide, which could move that first error by 0.1 eV (6%) either way. Those are all in Si, SiGe, SiC or SiO₂, and no other material's, passivant's or step's energy was checked."], "members": [{"member": "HCl", "note": "In HSE06 the step between the relaxed ends differs from its name, as Si6–Si7 also breaks. In HSE06 and r²SCAN the H that is given off ends bonded to Si6 and Hf169, and not as a free atom. In HSE06 the program warned that an end may lie above its minimum, which would make the barrier from it too low. In r²SCAN another route's end, with the products placed otherwise, lies 0.27 eV under this one's, so the barrier from there is that much higher. The two paths differ in whether Si6–Si7 changes, so some of the functionals' spread may come from that.", "HSE06": 0.14, "r²SCAN": 0.04, "r²SCAN+rVV10": 0.04, "RPBE": 0.0}, {"member": "HF", "note": "In r²SCAN the H that is given off ends bonded to Si6 and Hf169, and not as a free atom. In r²SCAN the path passes a well of at least 0.24 eV, so it is more than one step, and only one of its tops was climbed. The hybrids' values are single points on r²SCAN's path. In r²SCAN another route's start, with the reactants placed otherwise, lies 0.29 eV under this one's, so the barrier from there is that much higher. In HSE06, HISS, r²SCAN, r²SCAN+rVV10 and RPBE throughout the step a carrier stays in the stack's own bands, or on atoms further from the site, so the reacting atoms have another charge than the cell's, and the energies have no correction.", "HSE06": 0.23, "HISS": 0.25, "r²SCAN": 0.14, "r²SCAN+rVV10": 0.15, "RPBE": 0.14}, {"member": "H₂", "note": "In HSE06 the step between the relaxed ends differs from its name, as Si6–Si14 also breaks. In HSE06 and r²SCAN the H that is given off ends bonded to Si6 and Hf169, and not as a free atom. The two paths differ in whether Si6–Si14 changes, so some of the functionals' spread may come from that.", "HSE06": 0.85, "HISS": 0.86, "LC-ωPBE": 0.83, "r²SCAN": 0.88, "r²SCAN+rVV10": 0.91, "RPBE": 0.96}, {"member": "H₂S", "note": "In HSE06 and r²SCAN the H that is given off ends bonded to Si6 and Hf169, and not as a free atom. In r²SCAN another route's start, with the reactants placed otherwise, lies 0.17 eV under this one's, so the barrier from there is that much higher.", "LC-ωPBE": 0.2, "r²SCAN+rVV10": 0.2}, {"member": "NH₃", "note": "In HSE06 and r²SCAN the H that is given off ends bonded to Si16, and not as a free atom. In HSE06 the path passes a well of at least 0.32 eV, so it is more than one step, and only one of its tops was climbed. In r²SCAN the path passes a well of at least 0.20 eV, so it is more than one step, and only one of its tops was climbed. The two paths differ in whether O158–Hf215 changes, so some of the functionals' spread may come from that.", "HSE06": 1.07, "HISS": 1.14, "LC-ωPBE": 1.07, "r²SCAN": 1.1, "r²SCAN+rVV10": 1.12, "RPBE": 1.06}]}, {"quantity": "the reverse barrier, in eV", "methods_and_checks": ["Plane-wave PAW DFT, with waves that fade out about a cutoff of 510 eV and end at 561, the one k-point (¼, ¼, ¼) and 0.01 eV of Gaussian smearing. A learned potential proposed each route, and r²SCAN and HSE06 each relaxed its ends and its elastic band, unless a member's note says otherwise. The other hybrids are single points on HSE06's path, and the other functionals on r²SCAN's. Each member has its own lowest route, so the partner atoms can differ, as well as what the series changes. A route has a start and an end. Each is this route's own local minimum, with the reactants or the products side by side, and their lowest form can lie well under it. A site alone was relaxed once from the clean stack's structure, with no search for lower forms. Against 10 measured activation energies of H₂'s reaction with dangling bonds and of the H's loss, with zero-point terms, HSE06 was 0.35 eV off on average (16% of their size). That missed our marks, but beat predicting no change between like cases. The others' mean misses were: HISS 0.36 eV (17%), r²SCAN 0.39 eV (18%). At the Si and Ge of a channel, its barriers counted from H₂ in the gas were on average 0.33 eV too low (21%), and its energies to free an H atom 0.48 eV too high (18%). Some of the measured barriers count from H₂ dissolved in the oxide, which could move that first error by 0.1 eV (6%) either way. Those are all in Si, SiGe, SiC or SiO₂, and no other material's, passivant's or step's energy was checked."], "members": [{"member": "HCl", "note": "In HSE06 the step between the relaxed ends differs from its name, as Si6–Si7 also breaks. In HSE06 and r²SCAN the H that is given off ends bonded to Si6 and Hf169, and not as a free atom. In HSE06 the program warned that an end may lie above its minimum, which would make the barrier from it too low. In r²SCAN another route's end, with the products placed otherwise, lies 0.27 eV under this one's, so the barrier from there is that much higher. The two paths differ in whether Si6–Si7 changes, so some of the functionals' spread may come from that.", "HSE06": 1.14, "HISS": 1.25, "LC-ωPBE": 1.29, "r²SCAN": 1.09, "r²SCAN+rVV10": 1.08, "RPBE": 1.12}, {"member": "HF", "note": "In r²SCAN the H that is given off ends bonded to Si6 and Hf169, and not as a free atom. In r²SCAN the path passes a well of at least 0.24 eV, so it is more than one step, and only one of its tops was climbed. The hybrids' values are single points on r²SCAN's path. In r²SCAN another route's start, with the reactants placed otherwise, lies 0.29 eV under this one's, so the barrier from there is that much higher. In HSE06, HISS, r²SCAN, r²SCAN+rVV10 and RPBE throughout the step a carrier stays in the stack's own bands, or on atoms further from the site, so the reacting atoms have another charge than the cell's, and the energies have no correction.", "HSE06": 1.1, "HISS": 1.28, "r²SCAN": 0.97, "r²SCAN+rVV10": 0.92, "RPBE": 0.95}, {"member": "H₂", "note": "In HSE06 the step between the relaxed ends differs from its name, as Si6–Si14 also breaks. In HSE06 and r²SCAN the H that is given off ends bonded to Si6 and Hf169, and not as a free atom. The two paths differ in whether Si6–Si14 changes, so some of the functionals' spread may come from that.", "HSE06": 0.87, "HISS": 0.89, "LC-ωPBE": 0.84, "r²SCAN": 0.94, "r²SCAN+rVV10": 0.95, "RPBE": 0.98}, {"member": "H₂S", "note": "In HSE06 and r²SCAN the H that is given off ends bonded to Si6 and Hf169, and not as a free atom. In r²SCAN another route's start, with the reactants placed otherwise, lies 0.17 eV under this one's, so the barrier from there is that much higher.", "HSE06": 0.91, "HISS": 0.9, "LC-ωPBE": 0.83, "r²SCAN": 0.97, "r²SCAN+rVV10": 0.97, "RPBE": 1.01}, {"member": "NH₃", "note": "In HSE06 and r²SCAN the H that is given off ends bonded to Si16, and not as a free atom. In HSE06 the path passes a well of at least 0.32 eV, so it is more than one step, and only one of its tops was climbed. In r²SCAN the path passes a well of at least 0.20 eV, so it is more than one step, and only one of its tops was climbed. The two paths differ in whether O158–Hf215 changes, so some of the functionals' spread may come from that.", "HSE06": 1.16, "HISS": 1.2, "LC-ωPBE": 1.13, "r²SCAN": 1.18, "r²SCAN+rVV10": 1.18, "RPBE": 1.15}], "agreement": {"margin": 0.05, "all methods": {"on_each_member's_sign": {"agree": 5, "disagree": 0}, "on_each_pair's_order": {"agree": 4, "disagree": 3, "too_close_to_tell": 3}}, "HISS against HSE06": {"on_each_member's_sign": {"agree": 5, "disagree": 0}, "on_each_pair's_order": {"agree": 6, "disagree": 1, "too_close_to_tell": 3}, "mean_difference": 0.068, "mean_absolute_difference_as_percent_of_the_mean_size": 6.9, "mean_absolute_difference_in_changes_between_members_as_percent_of_their_mean_size": 58.0}, "r²SCAN against HSE06": {"on_each_member's_sign": {"agree": 5, "disagree": 0}, "on_each_pair's_order": {"agree": 5, "disagree": 0, "too_close_to_tell": 5}, "mean_difference": -0.006, "mean_absolute_difference_as_percent_of_the_mean_size": 6.4, "mean_absolute_difference_in_changes_between_members_as_percent_of_their_mean_size": 63.0}, "r²SCAN+rVV10 against HSE06": {"on_each_member's_sign": {"agree": 5, "disagree": 0}, "on_each_pair's_order": {"agree": 5, "disagree": 0, "too_close_to_tell": 5}, "mean_difference": -0.016, "mean_absolute_difference_as_percent_of_the_mean_size": 7.7, "mean_absolute_difference_in_changes_between_members_as_percent_of_their_mean_size": 79.0}, "RPBE against HSE06": {"on_each_member's_sign": {"agree": 5, "disagree": 0}, "on_each_pair's_order": {"agree": 5, "disagree": 1, "too_close_to_tell": 4}, "mean_difference": 0.006, "mean_absolute_difference_as_percent_of_the_mean_size": 7.5, "mean_absolute_difference_in_changes_between_members_as_percent_of_their_mean_size": 79.0}, "LC-ωPBE against HSE06": {"on_each_member's_sign": {"agree": 4, "disagree": 0}, "on_each_pair's_order": {"agree": 4, "disagree": 0, "too_close_to_tell": 2}, "mean_difference": 0.0025, "mean_absolute_difference_as_percent_of_the_mean_size": 7.1, "mean_absolute_difference_in_changes_between_members_as_percent_of_their_mean_size": 62.7}}}, {"quantity": "the reaction energy, in eV", "methods_and_checks": ["Plane-wave PAW DFT, with waves that fade out about a cutoff of 510 eV and end at 561, the one k-point (¼, ¼, ¼) and 0.01 eV of Gaussian smearing. A learned potential proposed each route, and r²SCAN and HSE06 each relaxed its ends and its elastic band, unless a member's note says otherwise. The other hybrids are single points on HSE06's path, and the other functionals on r²SCAN's. Each member has its own lowest route, so the partner atoms can differ, as well as what the series changes. A route has a start and an end. Each is this route's own local minimum, with the reactants or the products side by side, and their lowest form can lie well under it. A site alone was relaxed once from the clean stack's structure, with no search for lower forms. Against 10 measured activation energies of H₂'s reaction with dangling bonds and of the H's loss, with zero-point terms, HSE06 was 0.35 eV off on average (16% of their size). That missed our marks, but beat predicting no change between like cases. The others' mean misses were: HISS 0.36 eV (17%), r²SCAN 0.39 eV (18%). At the Si and Ge of a channel, its barriers counted from H₂ in the gas were on average 0.33 eV too low (21%), and its energies to free an H atom 0.48 eV too high (18%). Some of the measured barriers count from H₂ dissolved in the oxide, which could move that first error by 0.1 eV (6%) either way. Those are all in Si, SiGe, SiC or SiO₂, and no other material's, passivant's or step's energy was checked."], "members": [{"member": "HCl", "note": "In HSE06 the step between the relaxed ends differs from its name, as Si6–Si7 also breaks. In HSE06 and r²SCAN the H that is given off ends bonded to Si6 and Hf169, and not as a free atom. In HSE06 the program warned that an end may lie above its minimum, which would make the barrier from it too low. In r²SCAN another route's end, with the products placed otherwise, lies 0.27 eV under this one's, so the barrier from there is that much higher. The two paths differ in whether Si6–Si7 changes, so some of the functionals' spread may come from that.", "HSE06": -1.0, "HISS": -1.06, "LC-ωPBE": -1.06, "r²SCAN": -1.05, "r²SCAN+rVV10": -1.04, "RPBE": -1.12}, {"member": "HF", "note": "In r²SCAN the H that is given off ends bonded to Si6 and Hf169, and not as a free atom. In r²SCAN the path passes a well of at least 0.24 eV, so it is more than one step, and only one of its tops was climbed. The hybrids' values are single points on r²SCAN's path. In r²SCAN another route's start, with the reactants placed otherwise, lies 0.29 eV under this one's, so the barrier from there is that much higher. In HSE06, HISS, r²SCAN, r²SCAN+rVV10 and RPBE throughout the step a carrier stays in the stack's own bands, or on atoms further from the site, so the reacting atoms have another charge than the cell's, and the energies have no correction.", "HSE06": -0.87, "HISS": -1.03, "r²SCAN": -0.83, "r²SCAN+rVV10": -0.77, "RPBE": -0.8}, {"member": "H₂", "note": "In HSE06 the step between the relaxed ends differs from its name, as Si6–Si14 also breaks. In HSE06 and r²SCAN the H that is given off ends bonded to Si6 and Hf169, and not as a free atom. The two paths differ in whether Si6–Si14 changes, so some of the functionals' spread may come from that.", "HSE06": -0.03, "HISS": -0.03, "LC-ωPBE": -0.01, "r²SCAN": -0.06, "r²SCAN+rVV10": -0.04, "RPBE": -0.02}, {"member": "H₂S", "note": "In HSE06 and r²SCAN the H that is given off ends bonded to Si6 and Hf169, and not as a free atom. In r²SCAN another route's start, with the reactants placed otherwise, lies 0.17 eV under this one's, so the barrier from there is that much higher.", "HSE06": -0.7, "HISS": -0.67, "r²SCAN": -0.78, "r²SCAN+rVV10": -0.77, "RPBE": -0.84}, {"member": "NH₃", "note": "In HSE06 and r²SCAN the H that is given off ends bonded to Si16, and not as a free atom. In HSE06 the path passes a well of at least 0.32 eV, so it is more than one step, and only one of its tops was climbed. In r²SCAN the path passes a well of at least 0.20 eV, so it is more than one step, and only one of its tops was climbed. The two paths differ in whether O158–Hf215 changes, so some of the functionals' spread may come from that.", "HSE06": -0.08, "HISS": -0.06, "LC-ωPBE": -0.06, "r²SCAN": -0.09, "r²SCAN+rVV10": -0.06, "RPBE": -0.08}]}, {"quantity": "the top's height over the separated reactants, with the site neutral, any molecule in the gas and any carrier at the band edge of Si, in eV", "methods_and_checks": ["Plane-wave PAW DFT, with waves that fade out about a cutoff of 510 eV and end at 561, the one k-point (¼, ¼, ¼) and 0.01 eV of Gaussian smearing. A learned potential proposed each route, and r²SCAN and HSE06 each relaxed its ends and its elastic band, unless a member's note says otherwise. The other hybrids are single points on HSE06's path, and the other functionals on r²SCAN's. Each member has its own lowest route, so the partner atoms can differ, as well as what the series changes. A route has a start and an end. Each is this route's own local minimum, with the reactants or the products side by side, and their lowest form can lie well under it. A site alone was relaxed once from the clean stack's structure, with no search for lower forms. Against 10 measured activation energies of H₂'s reaction with dangling bonds and of the H's loss, with zero-point terms, HSE06 was 0.35 eV off on average (16% of their size). That missed our marks, but beat predicting no change between like cases. The others' mean misses were: HISS 0.36 eV (17%), r²SCAN 0.39 eV (18%). At the Si and Ge of a channel, its barriers counted from H₂ in the gas were on average 0.33 eV too low (21%), and its energies to free an H atom 0.48 eV too high (18%). Some of the measured barriers count from H₂ dissolved in the oxide, which could move that first error by 0.1 eV (6%) either way. Those are all in Si, SiGe, SiC or SiO₂, and no other material's, passivant's or step's energy was checked."], "members": [{"member": "HCl", "note": "In HSE06 the step between the relaxed ends differs from its name, as Si6–Si7 also breaks. In HSE06 and r²SCAN the H that is given off ends bonded to Si6 and Hf169, and not as a free atom. In HSE06 the program warned that an end may lie above its minimum, which would make the barrier from it too low. In r²SCAN another route's end, with the products placed otherwise, lies 0.27 eV under this one's, so the barrier from there is that much higher. The two paths differ in whether Si6–Si7 changes, so some of the functionals' spread may come from that.", "HSE06": 0.64, "HISS": 0.64, "LC-ωPBE": 0.7, "r²SCAN": 0.25, "r²SCAN+rVV10": -0.09, "RPBE": 1.07}, {"member": "H₂", "note": "In HSE06 the step between the relaxed ends differs from its name, as Si6–Si14 also breaks. In HSE06 and r²SCAN the H that is given off ends bonded to Si6 and Hf169, and not as a free atom. The two paths differ in whether Si6–Si14 changes, so some of the functionals' spread may come from that.", "HSE06": 0.91, "HISS": 0.89, "LC-ωPBE": 0.87, "r²SCAN": 0.88, "r²SCAN+rVV10": 0.79, "RPBE": 1.26}, {"member": "H₂S", "note": "In HSE06 and r²SCAN the H that is given off ends bonded to Si6 and Hf169, and not as a free atom. In r²SCAN another route's start, with the reactants placed otherwise, lies 0.17 eV under this one's, so the barrier from there is that much higher.", "r²SCAN": 0.4, "r²SCAN+rVV10": 0.01}, {"member": "NH₃", "note": "In HSE06 and r²SCAN the H that is given off ends bonded to Si16, and not as a free atom. In HSE06 the path passes a well of at least 0.32 eV, so it is more than one step, and only one of its tops was climbed. In r²SCAN the path passes a well of at least 0.20 eV, so it is more than one step, and only one of its tops was climbed. The two paths differ in whether O158–Hf215 changes, so some of the functionals' spread may come from that.", "HSE06": 0.58, "HISS": 0.53, "LC-ωPBE": 0.46, "r²SCAN": 0.37, "r²SCAN+rVV10": 0.09, "RPBE": 1.21}]}, {"quantity": "the reaction energy between the separated reactants and products, in eV", "methods_and_checks": ["Plane-wave PAW DFT, with waves that fade out about a cutoff of 510 eV and end at 561, the one k-point (¼, ¼, ¼) and 0.01 eV of Gaussian smearing. A learned potential proposed each route, and r²SCAN and HSE06 each relaxed its ends and its elastic band, unless a member's note says otherwise. The other hybrids are single points on HSE06's path, and the other functionals on r²SCAN's. Each member has its own lowest route, so the partner atoms can differ, as well as what the series changes. A route has a start and an end. Each is this route's own local minimum, with the reactants or the products side by side, and their lowest form can lie well under it. A site alone was relaxed once from the clean stack's structure, with no search for lower forms. Against 10 measured activation energies of H₂'s reaction with dangling bonds and of the H's loss, with zero-point terms, HSE06 was 0.35 eV off on average (16% of their size). That missed our marks, but beat predicting no change between like cases. The others' mean misses were: HISS 0.36 eV (17%), r²SCAN 0.39 eV (18%). At the Si and Ge of a channel, its barriers counted from H₂ in the gas were on average 0.33 eV too low (21%), and its energies to free an H atom 0.48 eV too high (18%). Some of the measured barriers count from H₂ dissolved in the oxide, which could move that first error by 0.1 eV (6%) either way. Those are all in Si, SiGe, SiC or SiO₂, and no other material's, passivant's or step's energy was checked."], "members": [{"member": "HCl", "note": "In HSE06 the step between the relaxed ends differs from its name, as Si6–Si7 also breaks. In HSE06 and r²SCAN the H that is given off ends bonded to Si6 and Hf169, and not as a free atom. In HSE06 the program warned that an end may lie above its minimum, which would make the barrier from it too low. In r²SCAN another route's end, with the products placed otherwise, lies 0.27 eV under this one's, so the barrier from there is that much higher. The two paths differ in whether Si6–Si7 changes, so some of the functionals' spread may come from that.", "HSE06": 0.42, "HISS": 0.25, "LC-ωPBE": 0.15, "r²SCAN": 0.36, "r²SCAN+rVV10": 0.12, "RPBE": 1.03}, {"member": "HF", "note": "In r²SCAN the H that is given off ends bonded to Si6 and Hf169, and not as a free atom. In r²SCAN the path passes a well of at least 0.24 eV, so it is more than one step, and only one of its tops was climbed. The hybrids' values are single points on r²SCAN's path. In r²SCAN another route's start, with the reactants placed otherwise, lies 0.29 eV under this one's, so the barrier from there is that much higher. In HSE06, HISS, r²SCAN, r²SCAN+rVV10 and RPBE throughout the step a carrier stays in the stack's own bands, or on atoms further from the site, so the reacting atoms have another charge than the cell's, and the energies have no correction.", "HSE06": -0.08, "HISS": -0.26, "LC-ωPBE": -0.36, "r²SCAN": -0.16, "r²SCAN+rVV10": -0.23, "RPBE": 0.3}, {"member": "H₂", "note": "In HSE06 the step between the relaxed ends differs from its name, as Si6–Si14 also breaks. In HSE06 and r²SCAN the H that is given off ends bonded to Si6 and Hf169, and not as a free atom. The two paths differ in whether Si6–Si14 changes, so some of the functionals' spread may come from that.", "HSE06": 1.11, "HISS": 1.02, "LC-ωPBE": 0.94, "r²SCAN": 1.23, "r²SCAN+rVV10": 1.2, "RPBE": 1.37}], "agreement": {"margin": 0.05, "all methods": {"on_each_member's_sign": {"agree": 2, "disagree": 1}, "on_each_pair's_order": {"agree": 3, "disagree": 0}}, "HISS against HSE06": {"on_each_member's_sign": {"agree": 3, "disagree": 0}, "on_each_pair's_order": {"agree": 3, "disagree": 0}, "mean_difference": -0.147, "mean_absolute_difference_as_percent_of_the_mean_size": 27.3, "mean_absolute_difference_in_changes_between_members_as_percent_of_their_mean_size": 7.6}, "LC-ωPBE against HSE06": {"on_each_member's_sign": {"agree": 3, "disagree": 0}, "on_each_pair's_order": {"agree": 3, "disagree": 0}, "mean_absolute_difference_as_percent_of_the_mean_size": 44.7, "mean_absolute_difference_in_changes_between_members_as_percent_of_their_mean_size": 9.2}, "r²SCAN against HSE06": {"on_each_member's_sign": {"agree": 3, "disagree": 0}, "on_each_pair's_order": {"agree": 3, "disagree": 0}, "mean_difference": -0.00667, "mean_absolute_difference_as_percent_of_the_mean_size": 16.1, "mean_absolute_difference_in_changes_between_members_as_percent_of_their_mean_size": 16.8}, "r²SCAN+rVV10 against HSE06": {"on_each_member's_sign": {"agree": 3, "disagree": 0}, "on_each_pair's_order": {"agree": 3, "disagree": 0}, "mean_difference": -0.12, "mean_absolute_difference_as_percent_of_the_mean_size": 33.5, "mean_absolute_difference_in_changes_between_members_as_percent_of_their_mean_size": 32.8}, "RPBE against HSE06": {"on_each_member's_sign": {"agree": 2, "disagree": 1}, "on_each_pair's_order": {"agree": 3, "disagree": 0}, "mean_difference": 0.417, "mean_absolute_difference_as_percent_of_the_mean_size": 77.6, "mean_absolute_difference_in_changes_between_members_as_percent_of_their_mean_size": 29.4}}}]}